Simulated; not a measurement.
{"formula": "Ti2Ni3Cu2", "space_group": "C2/m", "property": "Bader charges", "method": {"name": "r²SCAN, with Bader's analysis of the density", "program": "our DFT code", "known_error": "In our tests on over 100 crystals, our DFT code's and VASP's mean charges of an element differed by 0.01 e in the median, and by about 0.3 e at most, in perchlorates, where our DFT code's match a calculation with all the electrons."}, "notes": ["A Bader charge is not an oxidation state: in a salt it's usually smaller, and in an alloy it also counts how the atoms share the space.", "Our own script averages the atoms' charges, and gives any maximum of the density on a bond between two like atoms of a non-metal or metalloid to those atoms.", "Electrons between the atoms, as in an electride, count as an atom's unless the density has a maximum there."], "structure": {"cell": {"a": 8.216, "b": 3.551, "c": 5.853, "beta": 96.76}, "sites": [["Ti", "4i", 0.4214, 0, 0.2587], ["Ni", "2a", 0, 0, 0], ["Ni", "4i", 0.2878, 0, 0.8595], ["Cu", "4i", 0.1423, 0, 0.4269]], "relaxed_in": "r²SCAN", "starting_structure": "a calculated one from the Alexandria database"}, "values": {"mean_charges_e": {"Ti": 1.4, "Ni": -0.55, "Cu": -0.57}, "mean_basin_volumes_Å3": {"Ti": 9.4, "Ni": 12.8, "Cu": 13.8}}, "ground_state": {"method": "r²SCAN", "program": "our DFT code", "energy_above_hull_meV_per_atom": 19, "magnetic_order": "none"}, "run_times": {"this_property": ["Our DFT code, r²SCAN single point with Bader charges (7 atoms, 1,080 k-points): 15 s on 16 vCPUs (AMD EPYC)."]}}